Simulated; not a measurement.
{"property": "hyperfine couplings of a paramagnetic defect, as ESR and ENDOR would see them", "host": "rock-salt MgO", "formula": "MgO", "defect": "B on a site of Mg next to B on a site of Mg", "symbol": "B_Mg–B_Mg", "charge": 1, "spin_S": "1/2", "method": "Every coupling is calculated by DFT, and not measured, in the plane-wave PAW program VASP 6.6.1 (a patched build), with the tensors as in Szász, Hornos, Marsman and Gali (Phys. Rev. B 88, 075202). Each is under its method's name: the screened hybrid HSE06; DD-PBE0, an unscreened hybrid with a share of 1/ε∞ = 0.333 of exact exchange (with ε∞ from r²SCAN in our DFT code); the meta-GGA r²SCAN; or the GGA PBEsol. With less exact exchange a trapped carrier tends to spread further. The cell has 160 sites, on r²SCAN's lattice from our DFT code, with the Γ point alone, a cutoff of 405 eV and the PAW files B, Mg_pv and O. The starting structure and the spin came from an earlier search over sites, shapes and spins, in r²SCAN and HSE06 in our DFT code. HSE06 relaxed it at that spin, aiming at forces under 0.05 eV/Å. Each method was then made self-consistent at that one structure and spin, from HSE06's orbitals. The contact term includes VASP's perturbative term for the core's polarisation at B and O, which VASP finds with a GGA's potential in every method. It leaves out the frozen core's polarisation at Mg. The calculation is scalar-relativistic, with no spin–orbit coupling, and so has no g shift and no orbital term. It has no vibrations either. Nuclear spins, moments and abundances are from EasySpin's table, after Stone (IAEA INDC(NDS)-0658 and 0650).", "lab_check": "For nuclei other than transition-metal guests' own, the method passed its check against 73 measured couplings of 45 centres: HSE06's median error in a coupling's size was 7%, with 65 within 30%. DD-PBE0's was 7%, r²SCAN's 10% and PBEsol's 19%. HSE06's median error in 16 measured quadrupole couplings' sizes was 8%, and 58 of 71 centres had the point group of their source's model. Signs weren't checked, and many of the measured values were read from abstracts or from others' tables. Another 8 measured centres have no finished calculation.", "known_error": "In tests in HSE06 on a few centres, the largest coupling of the atom with the most spin changed by up to 7% in a cell twice as large (5 centres, in SiC, AlN, Si₃N₄ and HfO₂), by up to 3% with a higher cutoff and finer grids (9 centres), and by under 1% when relaxed further (10). In the first two of those tests, weaker couplings changed by up to 11% and 6%. All of those were at the Γ point. For five more centres in smaller cells of InGaZnO₄, In₂O₃ and ZnO, three of them at a mean-value point, the higher cutoff and finer grids changed none by over 4%. In narrower gaps the spin reaches further, and the errors are larger: for Se⁺ in Si, in PBEsol, 512 sites on a mesh changed the nearest Si's coupling by about 20%, and a weaker one by over a factor of two. Each PAW file was tested on a few small radicals or free ions, against all-electron X2C in PySCF in the same functional, with the coupling's operator by our own code. Each isotope below has VASP's error in a for the worst test with s-like spin, and for the worst with pure p or d spin, whose a comes from polarisation alone, where there was such a test. Those errors are percentages of the all-electron HSE06 value, and a positive one lies on the side away from zero. With p or d spin, much of r²SCAN's and PBEsol's difference from HSE06 in a is this error in the core's treatment, so b and the atoms' spins compare the functionals more fairly. The field gradients weren't tested in that way. Quadrupole couplings of B, Zn, Ga, Ge and In may be somewhat off. Searching 61 defects again, with three times the random moves, found a lower state at 7 of their 183 stable charges (4%).", "definitions": "Couplings are for H = S·A·I, with the state's whole spin S, and include the sign of the isotope's magnetic moment. The isotropic part a is the contact term. The axial part b is half of the dipolar principal value of largest size, so an axial tensor has a + 2b along its axis and a − b across it. At g = 2, 28.0 MHz splits a line by 1 mT. Vzz is the electric field gradient's principal value of largest size, and η is |Vxx − Vyy|/|Vzz|. In the methods other than HSE06, b and Vzz are from the principal values whose axes lie nearest to HSE06's. An atom's spin is the net spin, in electrons, of all the space that is nearer to it than to any other atom, so a vacancy's is shared among its neighbours. The parts by angular momentum are those within its PAW sphere, which misses much of a diffuse orbital and can take in some of a neighbour's. Places are in Å from the defect's middle. They and the axes are in the Cartesian frame of the primitive cell below. A small v is a vacancy.", "notes": ["In the search this charge was never the lowest, at any Fermi level in the gap, so it would be seen only out of equilibrium, as after light or irradiation."], "structure_in_HSE06": {"in_words": "One B lies 0.91 Å from a 6-fold site of Mg, with 3 O at 1.43 to 1.49 Å, 1 B at 1.82 Å and 3 Mg at 2.43 to 2.44 Å. One B lies 0.91 Å from a 6-fold site of Mg, with 3 O at 1.43 to 1.49 Å, 1 B at 1.82 Å and 3 Mg at 2.43 to 2.44 Å. A 6-fold site of Mg is empty, 3.13 Å from the B and 3.12 Å from the B. Those two atoms are 1.82 Å apart.", "atoms_as_element_x_y_z_spin": ["B 0.51 1.24 0.17 0.30", "B -0.51 0.17 1.24 0.30", "O -0.14 -1.18 0.94 0.07", "O 0.14 0.94 -1.18 0.07", "O -1.88 0.57 0.84 0.06", "O 1.88 0.84 0.57 0.06", "O -0.13 0.60 2.61 0.05", "O 0.13 2.62 0.60 0.05", "O -2.22 -1.40 -1.37 0.00", "O 2.22 -1.38 -1.40 0.00", "O 0.00 -3.64 -1.38 0.00", "O 0.02 -1.39 -3.64 0.00", "Mg 0.02 2.92 -1.52 0.00", "Mg -0.02 -1.52 2.92 0.00", "Mg 2.17 0.64 -1.51 0.00", "Mg -2.17 -1.51 0.64 0.00", "Mg -2.21 0.68 2.91 0.00", "Mg 2.22 2.91 0.68 0.00", "O 2.14 2.84 -1.43 0.00", "O -2.14 -1.43 2.84 0.00", "Mg -2.00 0.61 -1.39 0.00", "Mg 2.01 -1.39 0.61 0.00", "Mg -2.02 -1.41 -3.43 0.00", "Mg 0.01 -3.44 -3.44 0.00", "Mg 2.04 -3.45 -1.41 0.00", "Mg -2.03 -3.46 -1.41 0.00"]}, "spin_on_all_atoms_by_element": {"HSE06": {"B": 0.59, "Mg": 0.03, "O": 0.38}, "DD-PBE0": {"B": 0.61, "Mg": 0.02, "O": 0.37}, "r²SCAN": {"B": 0.59, "Mg": 0.03, "O": 0.38}, "PBEsol": {"B": 0.55, "Mg": 0.04, "O": 0.41}}, "isotopes": {"¹¹B": {"I": "3/2", "γ/2π_MHz/T": 13.663, "Q_barn": 0.04059, "natural_abundance_percent": 80.1, "tests_on_radicals": {"with s-like spin": {"all_electron_a_in_HSE06_MHz": 375, "VASP's_error_percent": {"HSE06": 1, "r²SCAN": 2, "PBEsol": 4}}, "with pure p spin": {"all_electron_a_in_HSE06_MHz": -22.0, "VASP's_error_percent": {"HSE06": 99, "r²SCAN": -81, "PBEsol": 5}}, "VASP's_error_in_b_in_HSE06_percent": 2}}, "¹⁷O": {"I": "5/2", "γ/2π_MHz/T": -5.774, "Q_barn": -0.0256, "natural_abundance_percent": 0.038, "tests_on_radicals": {"with s-like spin": {"all_electron_a_in_HSE06_MHz": -275, "VASP's_error_percent": {"HSE06": 3, "r²SCAN": 15, "PBEsol": 6}}, "with pure p spin": {"all_electron_a_in_HSE06_MHz": -58.8, "VASP's_error_percent": {"HSE06": 5, "r²SCAN": 69, "PBEsol": 19}}, "VASP's_error_in_b_in_HSE06_percent": 2}}, "²⁵Mg": {"I": "5/2", "γ/2π_MHz/T": -2.608, "Q_barn": 0.199, "natural_abundance_percent": 10.0, "tests_on_radicals": {"with s-like spin": {"all_electron_a_in_HSE06_MHz": -177, "VASP's_error_percent": {"HSE06": 0, "r²SCAN": -6, "PBEsol": 0}}, "VASP's_error_in_b_in_HSE06_percent": 1}}}, "about_the_shells": "No symmetry was imposed on the runs. The approximate point group has those of the crystal's operations that keep the nearby atoms within 0.07 Å (0.2 Å in a flexible network, if its bonds match), and the main spins and their couplings within 15%, in HSE06 or on a mesh if one was run. Spins and tensors are averaged over it, since the supercell and its k-point often have less symmetry than the defect. Where they split like nuclei by more than that, the group found is too low. A shell is the nuclei of one element that lie about as far from the defect's middle and whose principal values match within about 5% of the largest, by symmetry or by chance. Its values are their mean, and its place, neighbours and axis are those of one of them. Only the defect's own atoms, those with the most spin and the most strongly coupled are given, and none that lies nearly as close to the defect's image in the next cell. The values are for one frozen structure, whose spin can be gathered on fewer atoms than ESR finds. A real centre that hops or tunnels between like distortions shows their average, and one on another of the host's sites may differ.", "approximate_point_group": "C2", "shells": [{"nucleus": "¹¹B", "count": 2, "role": "the defect's own and the one with the most spin in HSE06", "place_Å": "0.51 1.24 0.17", "neighbours": "3 O at 1.43 to 1.49 Å, 1 B at 1.82 Å and 3 Mg at 2.43 to 2.44 Å", "spin_on_each_atom": {"HSE06": 0.297, "DD-PBE0": 0.303, "r²SCAN": 0.295, "PBEsol": 0.276}, "spin_in_its_sphere_in_HSE06": {"s": 0.042, "p": 0.177}, "isotropic_a_MHz": {"HSE06": 179, "DD-PBE0": 183, "r²SCAN": 193, "PBEsol": 166}, "core's_part_of_a_in_HSE06_MHz": -27.2, "axial_b_MHz": {"HSE06": 28.4, "DD-PBE0": 28.9, "r²SCAN": 28.9, "PBEsol": 25.8}, "principal_values_in_HSE06_MHz": [235, 150, 150], "axis_of_b_in_HSE06": "-0.57 -0.57 0.59", "quadrupole_coupling_eQVzz/h_MHz": {"HSE06": -0.6, "DD-PBE0": -0.63, "r²SCAN": -0.58, "PBEsol": -0.51}, "η_in_HSE06": 0.27}, {"nucleus": "¹⁷O", "count": 2, "place_Å": "-0.14 -1.18 0.94", "from_the_nearest_atom_with_the_most_spin_Å": 1.43, "neighbours": "1 B at 1.43 Å and 4 Mg at 2.01 to 2.41 Å", "spin_on_each_atom": {"HSE06": 0.065, "DD-PBE0": 0.064, "r²SCAN": 0.065, "PBEsol": 0.069}, "spin_in_its_sphere_in_HSE06": {"s": 0.003, "p": 0.051}, "isotropic_a_MHz": {"HSE06": -22.9, "DD-PBE0": -24.2, "r²SCAN": -27.6, "PBEsol": -18.6}, "core's_part_of_a_in_HSE06_MHz": 8.83, "axial_b_MHz": {"HSE06": -11.7, "DD-PBE0": -11.7, "r²SCAN": -11.8, "PBEsol": -11.7}, "principal_values_in_HSE06_MHz": [-46.4, -11.3, -11.0], "axis_of_b_in_HSE06": "0.44 0.73 -0.53", "quadrupole_coupling_eQVzz/h_MHz": {"HSE06": -4.69, "DD-PBE0": -4.76, "r²SCAN": -4.66, "PBEsol": -4.35}, "η_in_HSE06": 0.51}, {"nucleus": "¹⁷O", "count": 2, "place_Å": "-1.88 0.57 0.84", "from_the_nearest_atom_with_the_most_spin_Å": 1.49, "neighbours": "1 B at 1.49 Å and 5 Mg at 2.10 to 2.41 Å", "spin_on_each_atom": {"HSE06": 0.059, "DD-PBE0": 0.059, "r²SCAN": 0.059, "PBEsol": 0.061}, "spin_in_its_sphere_in_HSE06": {"s": 0.003, "p": 0.045}, "isotropic_a_MHz": {"HSE06": -24.1, "DD-PBE0": -25.3, "r²SCAN": -29.0, "PBEsol": -19.8}, "core's_part_of_a_in_HSE06_MHz": 7.81, "axial_b_MHz": {"HSE06": -10.6, "DD-PBE0": -10.6, "r²SCAN": -10.8, "PBEsol": -10.2}, "principal_values_in_HSE06_MHz": [-45.2, -13.6, -13.4], "axis_of_b_in_HSE06": "0.85 0.37 -0.37", "quadrupole_coupling_eQVzz/h_MHz": {"HSE06": -4.51, "DD-PBE0": -4.56, "r²SCAN": -4.47, "PBEsol": -4.22}, "η_in_HSE06": 0.19}, {"nucleus": "¹⁷O", "count": 2, "place_Å": "-0.13 0.60 2.61", "from_the_nearest_atom_with_the_most_spin_Å": 1.49, "neighbours": "1 B at 1.49 Å and 5 Mg at 2.10 to 2.38 Å", "spin_on_each_atom": {"HSE06": 0.054, "DD-PBE0": 0.053, "r²SCAN": 0.054, "PBEsol": 0.056}, "spin_in_its_sphere_in_HSE06": {"s": 0.003, "p": 0.041}, "isotropic_a_MHz": {"HSE06": -22.5, "DD-PBE0": -23.5, "r²SCAN": -27.4, "PBEsol": -19.1}, "core's_part_of_a_in_HSE06_MHz": 7.08, "axial_b_MHz": {"HSE06": -9.66, "DD-PBE0": -9.68, "r²SCAN": -9.83, "PBEsol": -9.38}, "principal_values_in_HSE06_MHz": [-41.8, -12.9, -12.8], "axis_of_b_in_HSE06": "-0.38 -0.35 0.86", "quadrupole_coupling_eQVzz/h_MHz": {"HSE06": -4.45, "DD-PBE0": -4.5, "r²SCAN": -4.4, "PBEsol": -4.17}, "η_in_HSE06": 0.28}, {"nucleus": "¹⁷O", "count": 2, "place_Å": "-2.14 -1.43 2.84", "from_the_nearest_atom_with_the_most_spin_Å": 2.79, "neighbours": "6 Mg at 2.08 to 2.20 Å", "spin_on_each_atom": {"HSE06": 0.001, "DD-PBE0": 0.0, "r²SCAN": 0.001, "PBEsol": 0.002}, "isotropic_a_MHz": {"HSE06": -1.89, "DD-PBE0": -1.58, "r²SCAN": -2.18, "PBEsol": -3.26}, "core's_part_of_a_in_HSE06_MHz": 0.02, "axial_b_MHz": {"HSE06": -0.34, "DD-PBE0": -0.32, "r²SCAN": -0.35, "PBEsol": -0.49}, "principal_values_in_HSE06_MHz": [-2.58, -1.55, -1.54], "axis_of_b_in_HSE06": "-0.61 -0.47 0.64", "quadrupole_coupling_eQVzz/h_MHz": {"HSE06": 0.64, "DD-PBE0": 0.65, "r²SCAN": 0.66, "PBEsol": 0.59}, "η_in_HSE06": 0.19}, {"nucleus": "¹⁷O", "count": 2, "place_Å": "-0.01 -3.52 2.79", "from_the_nearest_atom_with_the_most_spin_Å": 4.04, "neighbours": "6 Mg at 2.01 to 2.15 Å", "spin_on_each_atom": {"HSE06": 0.002, "DD-PBE0": 0.002, "r²SCAN": 0.002, "PBEsol": 0.003}, "spin_in_its_sphere_in_HSE06": {"p": 0.001}, "isotropic_a_MHz": {"HSE06": -1.3, "DD-PBE0": -1.22, "r²SCAN": -1.57, "PBEsol": -1.77}, "core's_part_of_a_in_HSE06_MHz": 0.21, "axial_b_MHz": {"HSE06": -0.37, "DD-PBE0": -0.35, "r²SCAN": -0.41, "PBEsol": -0.45}, "principal_values_in_HSE06_MHz": [-2.05, -0.94, -0.93], "axis_of_b_in_HSE06": "-0.16 0.78 -0.60", "quadrupole_coupling_eQVzz/h_MHz": {"HSE06": -0.33, "DD-PBE0": -0.33, "r²SCAN": -0.34, "PBEsol": -0.33}, "η_in_HSE06": 0.37}, {"nucleus": "¹⁷O", "count": 2, "place_Å": "-4.21 0.69 2.79", "from_the_nearest_atom_with_the_most_spin_Å": 4.05, "neighbours": "6 Mg at 2.01 to 2.13 Å", "spin_on_each_atom": {"HSE06": 0.002, "DD-PBE0": 0.002, "r²SCAN": 0.002, "PBEsol": 0.002}, "spin_in_its_sphere_in_HSE06": {"p": 0.001}, "isotropic_a_MHz": {"HSE06": -1.2, "DD-PBE0": -1.12, "r²SCAN": -1.42, "PBEsol": -1.66}, "core's_part_of_a_in_HSE06_MHz": 0.19, "axial_b_MHz": {"HSE06": -0.34, "DD-PBE0": -0.32, "r²SCAN": -0.38, "PBEsol": -0.41}, "principal_values_in_HSE06_MHz": [-1.88, -0.88, -0.85], "axis_of_b_in_HSE06": "0.78 -0.17 -0.60", "quadrupole_coupling_eQVzz/h_MHz": {"HSE06": -0.27, "DD-PBE0": -0.27, "r²SCAN": -0.27, "PBEsol": -0.26}, "η_in_HSE06": 0.59}, {"nucleus": "²⁵Mg", "count": 2, "place_Å": "-0.02 -1.52 2.92", "from_the_nearest_atom_with_the_most_spin_Å": 2.43, "neighbours": "6 O at 2.00 to 2.15 Å and 1 B at 2.43 Å", "spin_on_each_atom": {"HSE06": 0.002, "DD-PBE0": 0.002, "r²SCAN": 0.002, "PBEsol": 0.003}, "isotropic_a_MHz": {"HSE06": -1.05, "DD-PBE0": -0.91, "r²SCAN": -1.08, "PBEsol": -1.65}, "axial_b_MHz": {"HSE06": -0.16, "DD-PBE0": -0.15, "r²SCAN": -0.15, "PBEsol": -0.17}, "principal_values_in_HSE06_MHz": [-1.36, -0.91, -0.86], "axis_of_b_in_HSE06": "0.12 -0.60 0.79", "quadrupole_coupling_eQVzz/h_MHz": {"HSE06": -5.52, "DD-PBE0": -5.51, "r²SCAN": -5.59, "PBEsol": -5.15}, "η_in_HSE06": 0.06}], "agreement_between_methods": {"about": "Each is against HSE06. The overlap is 1 − Σ|s − s′|/Σ(|s| + |s′|) over all atoms, and is 1 where their spins are the same. The counts and the mean are over the shells above that have a principal value of 5 MHz or more in HSE06, and the mean is of the changes' sizes, in the principal value whose axis lies nearest to that of HSE06's largest.", "DD-PBE0": {"overlap_of_the_atoms'_spins": 0.99, "shells_with_the_same_sign_of_a": "4 of 4", "same_strongest_shell": true, "mean_change_in_the_largest_principal_value_percent": 3}, "r²SCAN": {"overlap_of_the_atoms'_spins": 0.99, "shells_with_the_same_sign_of_a": "4 of 4", "same_strongest_shell": true, "mean_change_in_the_largest_principal_value_percent": 10}, "PBEsol": {"overlap_of_the_atoms'_spins": 0.96, "shells_with_the_same_sign_of_a": "4 of 4", "same_strongest_shell": true, "mean_change_in_the_largest_principal_value_percent": 9}}, "host_crystal": {"space_group": "Fm-3m", "primitive_cell_Å": ["2.1019 -2.1019 0.0000", "-2.1019 0.0000 -2.1019", "2.1019 2.1019 0.0000"], "supercell_matrix": [[1, 4, 5], [-1, -2, 3], [3, -2, -1]], "nearest_image_Å": 12.6}, "run_times": ["a rough start in PBEsol or PBEsol+U, an HSE06 relaxation, and the couplings in HSE06 and then in the three other methods, in VASP (160 atoms): 3,269 s on 16 vCPUs (Intel Xeon)."]}